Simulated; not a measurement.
{"formula": "TbRh3B2", "space_group": "P6/mmm", "property": "electric field gradients and quadrupole couplings", "method": {"name": "r²SCAN", "program": "our DFT code", "known_error": "In our tests on 74 crystals, 83 quadrupole couplings of various elements lay typically 10% from the measured ones, and within 25% four times in five, though small ones can be far off."}, "notes": ["The gradients are for atoms at rest. Vzz is the tensor's principal value of largest size. A coupling is the size of eQVzz/h, for the isotope's tabulated quadrupole moment Q (Stone, IAEA, INDC(NDS)-0833, 2021).", "In our tests on five metals of lanthanides with 4f in the core, each relaxed in both codes, our DFT code's and VASP's gradients at atoms other than the lanthanide and Pt differed by up to a quarter, and small ones and their asymmetries by more.", "Any hyperfine field from the 4f moments of Tb is left out.", "The remaining notes are on the crystal's structure and ground state.", "Tb is calculated as trivalent, with its 4f electrons held in the core, so their moment and levels are left out. Its PAW file is pslibrary's, regenerated with an added f projector that was set by agreement with VASP."], "caution": "Some of these results are doubtful; see the notes after them.", "structure": {"cell": {"a": 5.394, "c": 3.114}, "sites": [["Tb", "1a", 0, 0, 0], ["Rh", "3g", 0.5, 0, 0.5], ["B", "2c", "1/3", "2/3", 0]], "relaxed_in": "r²SCAN", "starting_structure": "a calculated one from the Materials Project"}, "values": {"sites": {"Tb": {"Vzz_1e21_V_per_m2": null}, "Rh": {"Vzz_1e21_V_per_m2": 6.43, "asymmetry": 0.75}, "B": {"Vzz_1e21_V_per_m2": -0.41, "asymmetry": 0.0, "Vzz_axis": "along c", "isotope": "11B", "quadrupole_coupling_size_MHz": 0.401, "highest_NQR_line_MHz": 0.2}}}, "ground_state": {"method": "r²SCAN", "program": "our DFT code", "energy_above_hull_meV_per_atom": 0, "magnetic_order_without_4f_moments": "none"}, "notes_on_the_results": {"notes": ["In 10²¹ V/m², Vzz comes out as +22.0 (asymmetry 0.00) at Tb. That isn't given as a value, since the 4f electrons are frozen as a round shell, which leaves out their own gradient.", "By Löwdin's projections, B's p orbital along the axis of Vzz holds 0.86 electrons, and the two across it 0.83 each on average. These counts move charge from anions to cations, so they compare only between sites with like neighbours, and to about 0.03 electron. In our tests an imbalance of under 0.2 electron followed the gradient poorly.", "At Rh, a coarser mesh of k-points may change the gradient by up to a quarter, or by 0.04 × 10²¹ V/m² where it is small."]}, "run_times": {"this_property": ["Our DFT code, r²SCAN single point with electric field gradients, 2 runs (6 atoms): 24 s (2,880 k-points) and 38 s (5,850 k-points) on 4 vCPUs (AMD EPYC).", "Our DFT code, r²SCAN single point (6 atoms, 1,296 k-points): 14 s on 4 vCPUs (AMD EPYC).", "Together these used 5.1 vCPU-minutes."]}}